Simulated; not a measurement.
{"formula": "BaAu4Al8Si", "space_group": "P4mm", "property": "Mössbauer parameters", "of": {"nucleus": "197Au"}, "method": {"name": "r²SCAN", "program": "dft", "known_error": "Those of linear gold(I) were 11 to 38% too small, and those of square-planar gold(III) up to 1.9 mm/s off, most of all where the measured one is near zero."}, "notes": ["Spin–orbit coupling is left out, which can move the gradients at and beside Au. In our tests it moved some heavy elements' by next to nothing, and Bi's in Bi₂Se₃ by over half.", "The line was fitted to shifts from −1.47 to +2.45 mm/s, so one outside that range may be further off."], "caution": "Some of these results are doubtful; see the notes after them.", "structure": {"cell": {"a": 4.329, "c": 14.441}, "sites": [["Ba", "1a", 0, 0, 0], ["Au", "1a", 0, 0, 0.2875], ["Au", "1a", 0, 0, 0.6964], ["Au", "1b", 0.5, 0.5, 0.4927], ["Au", "1b", 0.5, 0.5, 0.8991], ["Al", "2c", 0.5, 0, 0.1906], ["Al", "2c", 0.5, 0, 0.3907], ["Al", "2c", 0.5, 0, 0.5958], ["Al", "2c", 0.5, 0, 0.797], ["Si", "1b", 0.5, 0.5, 0.0853]], "relaxed_in": "r²SCAN", "starting_structure": "a calculated one, made by putting other elements into a structure from the Materials Project or the Crystallography Open Database and relaxing it with the learned potential PET-OMat"}, "values": {"sites": {"Au1": {"isomer_shift_mm_per_s": null, "quadrupole_splitting_mm_per_s": 0.83, "Vzz_1e21_V_per_m2": 7.79, "asymmetry": 0, "Vzz_axis": "along c"}, "Au2": {"isomer_shift_mm_per_s": null, "quadrupole_splitting_mm_per_s": 1.35, "Vzz_1e21_V_per_m2": 12.7, "asymmetry": 0, "Vzz_axis": "along c"}, "Au3": {"isomer_shift_mm_per_s": null, "quadrupole_splitting_mm_per_s": -0.69, "Vzz_1e21_V_per_m2": -6.48, "asymmetry": 0, "Vzz_axis": "along c"}, "Au4": {"isomer_shift_mm_per_s": null, "quadrupole_splitting_mm_per_s": -0.88, "Vzz_1e21_V_per_m2": -8.26, "asymmetry": 0, "Vzz_axis": "along c (towards a neighbouring Si)"}}}, "ground_state": {"method": "r²SCAN", "program": "dft", "energy_above_hull_meV_per_atom": 10, "magnetic_order": "none"}, "notes_on_the_results": {"notes": ["The parameters are for atoms at rest. Velocities are for the γ ray of 77.3 keV. The splitting has the sign of eQVzz, for the ground level's tabulated quadrupole moment Q of +547 mb (Stone, IAEA, INDC(NDS)-0833, 2021). A site's number counts its element's sites in the structure's order.", "At Au1 the isomer shift comes out as +5.36 mm/s.", "At Au1, a coarser mesh of k-points changes the quadrupole splitting by 0.06 mm/s.", "At Au2 the isomer shift comes out as +5.57 mm/s.", "At Au2, a coarser mesh of k-points changes the quadrupole splitting by 0.07 mm/s.", "At Au3 the isomer shift comes out as +5.45 mm/s.", "At Au3, a coarser mesh of k-points changes the quadrupole splitting by 0.08 mm/s.", "At Au4 the isomer shift comes out as +5.03 mm/s.", "By Löwdin's projections in the DFT code, Au1's d orbitals hold 9.48 electrons, and dxy + dx²−y² − (dxz + dyz)/2 − dz² is −0.02, with z along the axis of Vzz; Au2's d orbitals hold 9.49 electrons, and dxy + dx²−y² − (dxz + dyz)/2 − dz² is −0.03, with z along the axis of Vzz; Au4's d orbitals hold 9.57 electrons, and dxy + dx²−y² − (dxz + dyz)/2 − dz² is +0.01, with z along the axis of Vzz. These counts move charge from anions to cations, so they compare only between sites with like neighbours, and to about 0.03 electron. A positive imbalance makes Vzz more positive, but uneven p orbitals, which aren't counted, often outweigh it.", "The isomer shift is against a source in Pt, from the density at the nucleus by a straight line that is fitted to the measured shifts of 12 sites. It misses those by nearly a fifth of their range, so the shift isn't given as a value.", "The remaining notes are on the crystal's structure and ground state.", "The crystal lies 10 meV per atom above another structure of this formula, one built by analogy with a form of SmAu₄Al₈Si, in space group I4/mmm."]}, "run_times": {"this_property": ["r²SCAN single point with electric field gradients (14 atoms, 726 k-points): 44 s on 4 vCPUs (Intel Xeon).", "r²SCAN single point with electric field gradients on a coarser k-mesh as a check (14 atoms, 324 k-points): 62 s on 4 vCPUs (Intel Xeon).", "r²SCAN single point (14 atoms, 324 k-points): 35 s on 4 vCPUs (AMD EPYC).", "Together these used 9.4 vCPU-minutes."]}}